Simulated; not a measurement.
{"formula": "Pb5Ti5O14", "space_group": "P1", "property": "point defect", "of": {"defect": "Pb vacancy", "site": ["Pb", "1a", 0.8039, 0.2216, 0.4088]}, "method": {"name": "HSE06 supercell at one k-point, with the atoms held where r²SCAN left them after a search in PBEsol, and corrected for its size", "program": "VASP 6.6.1, with our DFT code for the band gap and the permittivities, and pydefect 0.10.1 for the correction"}, "caution": "Some of these results are doubtful; see the notes after them.", "values": {"host_band_gap_eV": 1.38, "stable_charges": null, "transition_levels": [{"charges": "+2/0", "above_valence_band_eV": null, "below_conduction_band_eV": null}, {"charges": "0/-2", "above_valence_band_eV": null, "below_conduction_band_eV": null}]}, "structure": {"cell": {"a": 6.003, "b": 7.093, "c": 8.505, "alpha": 77.42, "beta": 72.6, "gamma": 82.58}, "sites": [["Pb", "1a", 0, 0, 0], ["Pb", "1a", 0.1799, 0.8269, 0.6375], ["Pb", "1a", 0.4112, 0.6271, 0.2199], ["Pb", "1a", 0.6113, 0.429, 0.8156], ["Pb", "1a", 0.8039, 0.2216, 0.4088], ["Ti", "1a", 0.0509, 0.5223, 0.0145], ["Ti", "1a", 0.226, 0.3504, 0.602], ["Ti", "1a", 0.4351, 0.1352, 0.2098], ["Ti", "1a", 0.6155, 0.9598, 0.7982], ["Ti", "1a", 0.8335, 0.7419, 0.4054], ["O", "1a", -0.0089, 0.2037, 0.6751], ["O", "1a", -0.0026, 0.6831, 0.1817], ["O", "1a", 0.0916, 0.5857, 0.4852], ["O", "1a", 0.1903, 0.4918, 0.7851], ["O", "1a", 0.2039, 0.9879, 0.285], ["O", "1a", 0.3009, 0.3761, 0.0868], ["O", "1a", 0.3989, 0.2881, 0.3832], ["O", "1a", 0.4219, 0.7766, 0.8882], ["O", "1a", 0.4803, 0.1863, 0.6861], ["O", "1a", 0.6016, 0.0802, 0.9836], ["O", "1a", 0.6103, 0.5847, 0.4809], ["O", "1a", 0.6917, 0.9776, 0.2868], ["O", "1a", 0.7962, 0.8851, 0.5879], ["O", "1a", 0.7973, 0.3976, 0.0805]], "relaxed_in": "r²SCAN", "starting_structure": "a calculated one from the Alexandria database"}, "ground_state": {"method": "r²SCAN", "program": "our DFT code", "energy_above_hull_meV_per_atom": 104, "magnetic_order": "none"}, "notes_on_the_results": {"notes": ["Charges from +2 to −2 were calculated, in a supercell of 72 atoms whose images lie 9.8 Å apart. There, at one mean-value k-point, away from Γ, VASP relaxed 17 defect structures with PBEsol, and then, with r²SCAN, the best at each charge that the defect held. A relaxation stops, often at its first step in the second functional, once it is predicted to gain under 4 meV more in the first or 8 meV in the second, and that gain is counted. One that runs out of steps may have up to 50 meV left. The size correction (after Kumagai and Oba) uses a static permittivity of 18 to 66 by axis. Of three sites it is on the one that is lowest at a charge of 0, by 0.03 and 0.04 eV in PBEsol. Its other charges were started only there, and on another site its levels may differ. Of the five sites that Pb has, only three were calculated.", "VASP then ran HSE06 on three of the defect's structures and on the perfect cell, with the atoms held. Those are the states that were stable in r²SCAN or might become so, and the hybrid hasn't tested any other charge. The valence-band top is the perfect cell's highest level, moved by r²SCAN's step from its k-point to the true top, and the gap of 1.4 eV is HSE06's by our DFT code. These values leave out spin–orbit coupling, which widens the ground state's gap by 0.06 eV.", "As the Fermi level rises through the gap, the defect's charge seems to go from +2 to 0, then −2. (+2/0) isn't settled: at a charge of +1, its electron might trap itself in so polar a crystal, and no distortion that would trap it was calculated. Whatever that state's energy, the charges +2 and 0 cross 0.59 eV above the valence-band top and 0.79 eV below the conduction-band bottom. The charge of 0 may not be stable at all, since the state at a charge of +1 may lie lower. (0/−2) isn't settled: at a charge of −1, its hole might trap itself in so polar a crystal, and no distortion that would trap it was calculated. Whatever that state's energy, the charges 0 and −2 cross 0.79 eV above the valence-band top and 0.59 eV below the conduction-band bottom. The charge of 0 may not be stable at all, since the state at a charge of −1 may lie lower.", "Counting from the valence-band top, the study from r²SCAN's energies, in the same gap, has (+2/0) unsettled at 0.50 eV; (0/−2) unsettled at 0.71 eV.", "At a charge of 0, its 8 nearest O (at first 2.46 to 2.81 Å away) move by up to 0.3 Å outwards and 0.1 Å inwards. At a charge of −2, its 8 nearest O (at first 2.46 to 2.81 Å away) move about 0.15 Å outwards. At a charge of +2, its 8 nearest O (at first 2.46 to 2.81 Å away) move by up to 0.3 Å outwards.", "The study in r²SCAN has these doubts, which the hybrid hasn't tested. Two or more of the vacancy's holes can bond the anions around it in many ways, and the search began from few of those. In our tests on cations' vacancies a wider one lowered some states by over 1 eV, and changed the stable charges of 25 of 38, mostly by adding a positive one low in the gap. So at the charges that hold that many holes the energy may be too high, and a stable charge or a level may be missing or wrong. A separate search, for the crystal's doping limits, found this defect lower, with a formation energy at the valence-band top of −2.18 eV at a charge of +4, though perhaps on another site. So a stable charge or a level may be missing or wrong here.", "The remaining notes are on the crystal's structure and ground state.", "At its size, the gap in r²SCAN is typically 20 to 40% too narrow, by our tests, and can be under half the real one."], "on_the_method": {"known_error": "This sort of defect wasn't checked systematically, but donors' levels deeper than 0.1 eV were 0.3 eV from measured ones on average, and anion vacancies' 0.5 eV."}}, "run_times": {"this_property": ["Our DFT code, r²SCAN single point (24 atoms, 32 k-points): 29 s on 4 vCPUs (AMD EPYC).", "Our DFT code, r²SCAN single point (24 atoms, 120 k-points): 26 s on 16 vCPUs (AMD EPYC).", "Our DFT code, HSE06 single point with band energies (24 atoms, 48 k-points, bands at 6 k-points): 5.8 min on 32 vCPUs (AMD EPYC).", "Our DFT code, r²SCAN single point with band energies (24 atoms, 60 k-points, bands at 4 k-points): 18 s on 16 vCPUs (AMD EPYC).", "Our DFT code, r²SCAN DFPT Γ-point phonons, permittivity and Born charges with their ground state (24 atoms, 75 k-points, further k-points of its own for the field's response): 4.3 min on 16 vCPUs (AMD EPYC).", "pydefect, finite-size charge corrections, 18 runs: 2 to 3 s each on 4 vCPUs (Intel Xeon), summing to 38 s.", "Its runs, timed or not, include those on the perfect crystal, and the semilocal search for the defect's structures."]}}